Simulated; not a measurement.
{"formula": "ScAgZnSn", "space_group": "Pmmm", "property": "Bader charges", "method": {"name": "r²SCAN, with Bader's analysis of the density", "program": "our DFT code", "known_error": "In our tests on over 100 crystals, our DFT code's and VASP's mean charges of an element differed by 0.01 e in the median, and by about 0.3 e at most, in perchlorates, where our DFT code's match a calculation with all the electrons."}, "notes": ["A Bader charge is not an oxidation state: in a salt it's usually smaller, and in an alloy it also counts how the atoms share the space.", "Our own script averages the atoms' charges, and gives any maximum of the density on a bond between two like atoms of a non-metal or metalloid to those atoms.", "Electrons between the atoms, as in an electride, count as an atom's unless the density has a maximum there.", "The values leave out spin–orbit coupling.", "The remaining notes are on the crystal's structure and ground state.", "r²SCAN puts grey tin, the reference for Sn, about 0.1 eV per atom too far below white tin, the metal (against the real difference in Mehl et al., arXiv:2010.07168). So a metal's formation energy can be about 0.1 eV too high for each Sn atom, as our fit to measured intermetallics also finds, with a wide scatter. That changes its energy above the hull only where elemental Sn is a competing phase."], "structure": {"cell": {"a": 4.213, "b": 4.157, "c": 4.38}, "sites": [["Sc", "1a", 0, 0, 0], ["Ag", "1g", 0, 0.5, 0.5], ["Zn", "1d", 0.5, 0, 0.5], ["Sn", "1f", 0.5, 0.5, 0]], "relaxed_in": "r²SCAN", "starting_structure": "a calculated one from the Alexandria database"}, "values": {"mean_charges_e": {"Sc": 1.47, "Ag": -0.63, "Zn": -0.18, "Sn": -0.65}, "mean_basin_volumes_Å3": {"Sc": 11.8, "Ag": 21.7, "Zn": 17.6, "Sn": 25.6}}, "ground_state": {"method": "r²SCAN", "program": "our DFT code", "energy_above_hull_meV_per_atom": 66, "magnetic_order": "none"}, "run_times": {"this_property": ["Our DFT code, r²SCAN single point with Bader charges (4 atoms, 2,662 k-points): 31 s on 4 vCPUs (AMD EPYC)."]}}